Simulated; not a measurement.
{"formula": "Y2Co", "space_group": "Pnma", "property": "plasma frequency and Fermi velocity", "method": {"name": "r²SCAN", "program": "The DFT code and BoltzTraP2 26.3.1", "known_error": "In our tests on 28 metals, its plasma frequencies missed the measured ones by 13% in the median and were mostly too high, most of all in the magnets Fe and FeSn, at 1.7 and 2.6 times the measured."}, "notes": ["BoltzTraP2 interpolated the bands from 340 irreducible k-points. The sums over the Fermi surface are at 300 K, without spin–orbit coupling. The plasma frequency is Drude's, unscreened. All electrons are taken to have one mean free path λ, which isn't calculated. Correlations that make electrons heavier are left out.", "These are the figures of the magnetic order that is given, and can change much with that order.", "The remaining notes are on the crystal's structure and ground state.", "r²SCAN puts the magnetic metals Cr, Fe and Co too low in energy beside many of their compounds, so one that has been made can seem unstable, most of all where that element is among its competing phases.", "r²SCAN can give a metal moments that are too large, or that the real one lacks, and can choose the wrong order."], "structure": {"cell": {"a": 6.903, "b": 4.791, "c": 8.491}, "sites": [["Y", "4c", 0.0135, 0.25, 0.1643], ["Y", "4c", 0.1404, 0.25, 0.5873], ["Co", "4c", 0.239, 0.25, 0.9158]], "relaxed_in": "r²SCAN", "starting_structure": "a calculated one from the Alexandria database"}, "values": {"plasma_frequency_eV": 2.22, "rms_fermi_velocity_1e5_m_per_s": 2.03, "resistivity_times_mean_free_path_1e-16_ohm_m2": 21.8, "lowest_plasma_frequency_eV": 1.52, "highest_plasma_frequency_eV": 3.02, "resistivity_times_mean_free_path_along_best_axis_1e-16_ohm_m2": 12.8, "resistivity_times_mean_free_path_along_worst_axis_1e-16_ohm_m2": 41.8}, "ground_state": {"method": "r²SCAN", "program": "dft", "energy_above_hull_meV_per_atom": 118, "magnetic_order": "antiferromagnetic"}, "notes_on_the_results": {"notes": ["The plasma frequency is 3.02 eV along b, 1.85 along c and 1.52 along a, with a root mean square of 2.22. On their own k-mesh, these sums have 1.08 states per eV and atom at the Fermi level.", "The resistivity times λ is 12.8 × 10⁻¹⁶ Ω m² along b, 28.1 along c and 41.8 along a, with a harmonic mean of 21.8.", "The remaining notes are on the crystal's structure and ground state.", "Another structure of this formula, one from Alexandria in space group C2/m, lies 93 meV per atom below the crystal."]}, "run_times": {"this_property": ["r²SCAN single point with band energies, 5 runs (12 atoms, 320 k-points, spin-polarised): from 89 s (bands at 340 k-points) to 4.9 min (bands at 132 k-points) on 16 vCPUs (Intel Xeon), summing to 14 min.", "BoltzTraP2, band interpolation and Boltzmann transport, 3 runs (12 atoms, 16 bands): from 3 s (60 irreducible k-points) to 5 s (340 irreducible k-points) on 4 vCPUs (AMD EPYC), summing to 11 s.", "Together these used 3.7 vCPU-hours."]}}